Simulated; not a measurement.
{"molecule": "TaO2(OH)", "what": "How hydroxodioxotantalum ionises, takes up an electron and breaks into ions, in the gas", "formula": "HO3Ta", "ligands": {"OH": "hydroxo"}, "about": "Each species is calculated as one molecule in vacuum, in its lowest form found. Molecules are chosen to fill series, and some have never been made.", "series": ["The ions of MO2(OH), in the gas", "The ions of TaO2X, in the gas", "The ions of TaOₙ(OH), in the gas", "Ions by the loss of O from MO2(OH), in the gas", "Ions by the loss of O from TaO2X, in the gas", "Ions by the loss of OH from MO2(OH), in the gas", "Ions by the loss of X from TaO2X, in the gas", "Ions by the loss of OH from TaOₙ(OH), in the gas"], "method": {"program": "PySCF 2.15.1, with density fitting. Our own code converges most of its orbitals, by direct minimisation, moves the atoms, and does some of its sums in a faster order.", "structures": "Relaxed in ωB97X-D3(BJ) and def2-TZVP (def2-SVP on C and H past 12 atoms), with core potentials beyond Kr, and with diffuse s and p functions for an anion. Differences of its forces gave the harmonic vibrations. Hirshfeld's charges and spins rest on spherical, spin-restricted Hartree–Fock atoms in their ground configurations, with fractional fillings.", "search": "A neutral's shapes, conformers and spins were searched with the learned potential OrbMol-v2, and then with DFT. Each ion was relaxed in its likely spins, first in def2-SVP, from the neutral's structure, from forms that the potential proposed and, with up to 8 atoms, from stretched and bent ones. It's the lowest form that any start reached, even if its bonds changed. Other isomers weren't searched for, and may lie lower.", "energies": "Differences of single points on those structures, with all electrons and scalar relativity (X2C), in x2c-TZVPPall with diffuse s, p and d functions (on H, x2c-TZVPall with a diffuse s). Each electronic state is the lowest found in ωB97X-D3(BJ), and the other methods start from it. Open shells are unrestricted, and so is a singlet where that was found to lower it. The main method is ωB97M-V, whose VV10 term is added after convergence, and B2GP-PLYP is a double hybrid. Each species has the spin that is lowest in ωB97M-V, unless all three other functionals put another lower. PBE0, and r²SCAN more so, tend to spread a hole or an extra electron too widely, which makes such ions too stable. An anion counts only if it holds its electron, in ωB97M-V and at its own structure, since the energy of one that doesn't depends on the basis.", "CCSD(T)": "On BHandHLYP's determinant of the same state, in x2c-QZVPPall with diffuse s to f functions (on H, x2c-TZVPPall with diffuse s and p). The empty orbitals are cut to the natural ones with fillings over about 10⁻⁴, and MP2 adds the rest. The valence is correlated, with the outer core of groups 1 to 12 and the filled d shell of groups 13 and 14. It isn't extrapolated to a complete basis.", "shared_terms": "Every method's value includes the same spin–orbit shift, from two-component X2C with Boettger's screening, in a split-valence basis, with 30% exact and 70% non-collinear Slater exchange, whose spin part is scaled where a transition metal's spin would otherwise change. In tests that scaling itself lowered a state by up to 0.14 eV (2% of an ionisation energy), and which states had it isn't recorded. The shift can also miss much of a degenerate level's lowering, which matters most in small radicals of heavy metals. Adiabatic values and thresholds are for 0 K, with the same unscaled zero-point energies. Vertical ones have none. An affinity is positive where the anion lies below the neutral.", "neutrals_whose_search_was_refined_in_PBE0-D3(BJ)_in_dft": ["OH"]}, "checks_against_measurements": ["On 24 measured vertical ionisation energies of transition metals' compounds (d⁰ and d¹⁰ halides and oxides, metallocenes and two carbonyls), ωB97M-V is off by a mean of 0.22 eV (2.3%), which passes the limit of 5% that was set beforehand, as do its trends. It had no case like this one, so this counts as unchecked.", "On 23 measured adiabatic ionisation energies of transition metals' compounds (small oxides, carbonyls, Cp compounds and three monofluorides), ωB97M-V is off by a mean of 0.22 eV (2.9%), which passes the limit of 5% that was set beforehand, as do its trends. It had no case like this one, so this counts as unchecked.", "On 36 measured adiabatic electron affinities of transition metals' compounds (mostly oxides and carbonyls, with only two halides), ωB97M-V is off by a mean of 0.20 eV (9.8%), which passes the limit of 12% that was set beforehand, as do its trends. It had no case like this one, so this counts as unchecked.", "On 14 measured vertical detachment energies (two thirds of them of metal halides' closed-shell anions), ωB97M-V is off by a mean of 0.13 eV (2.7%), but that is too few to judge. It gave no value for 1 more. Its mean signed error is -2.0%, and its largest is 0.22 eV. Its differences between related molecules are 17% off, and 5 of the 5 that are clearly not zero have the right sign. The other methods' mean errors are PBE0-D3(BJ) 11.1% on 14, r²SCAN-D4 15.0% on 14, B2GP-PLYP-D3(BJ) 5.4% on 14, CCSD(T) 1.2% on 14.", "On 16 measured thresholds of dissociative ionisation (of halomethanes, three hydrides and three carbonyls), ωB97M-V is off by a mean of 0.25 eV (2.1%), which passes the limit of 3% that was set beforehand, as do its trends. It had no case like this one, so this counts as unchecked.", "Vertical affinities and the other thresholds have no check of their own."], "check_of_the_search": "120 of these molecules, of up to 25 atoms, were drawn at random and calculated again from other starts, with twice the search. Of 63 main-group ones, 59 kept their ionisation energies and adiabatic affinity within 0.05 eV (about 0.5% of an ionisation energy), and in 1 a value changed by over 0.2 eV or only one search found the ion. Of 57 with a transition metal, 54 kept their ionisation energies and adiabatic affinity within 0.05 eV (about 0.5% of an ionisation energy), and in none a value changed by over 0.2 eV or only one search found the ion.", "check_in_a_second_code": "Psi4 1.11 repeated ωB97M-V's single points for 56 small molecules drawn at random, from its own first guess and with no search for the electronic state. Of 99 adiabatic ionisation energies and affinities, 88 agree within 0.02 eV (about 0.2% of an ionisation energy, or 1% of an affinity), and 9 differ by over 0.1 eV. In 8 of those Psi4's total energies are the higher, as they would be if it stopped in a higher state. The median difference is 0.3 meV. ", "doubts": ["Some of these results are doubtful; see the notes after them."], "ionisation": {"vertical_ionisation_energy": {"eV": {"ωB97M-V": 10.37, "PBE0-D3(BJ)": 10.17, "r²SCAN-D4": 10.06, "B2GP-PLYP-D3(BJ)": 10.61, "CCSD(T)": 10.39}, "agreement": "They agree on its sign, and span 0.55 eV (5% of ωB97M-V's).", "of_which_eV": {"spin–orbit": 0.0}}, "adiabatic_ionisation_energy": {"eV": {"ωB97M-V": 9.94, "PBE0-D3(BJ)": 9.8, "r²SCAN-D4": 9.74, "B2GP-PLYP-D3(BJ)": 10.06, "CCSD(T)": 10.02}, "agreement": "They agree on its sign, and span 0.32 eV (3% of ωB97M-V's).", "of_which_eV": {"zero-point": -0.01, "spin–orbit": 0.0}}, "the_ion's_relaxation_from_the_neutral's_structure_in_ωB97M-V_eV": -0.42, "the_orbital_that_is_emptied_in_ωB97M-V": {"percent_on": {"O 2p": 98}, "rms_radius_Å": 1.6, "without_that_electron_it_is_a": "doublet"}}, "attachment": {"vertical_electron_affinity": {"eV": {"ωB97M-V": 2.23, "PBE0-D3(BJ)": 2.25, "r²SCAN-D4": 2.23, "B2GP-PLYP-D3(BJ)": 2.13, "CCSD(T)": 2.21}, "agreement": "They agree on its sign, and span 0.12 eV (5% of ωB97M-V's).", "of_which_eV": {"spin–orbit": 0.0}}, "adiabatic_electron_affinity": {"eV": {"ωB97M-V": 2.35, "PBE0-D3(BJ)": 2.33, "r²SCAN-D4": 2.33, "B2GP-PLYP-D3(BJ)": 2.27, "CCSD(T)": 2.37}, "agreement": "They agree on its sign, and span 0.10 eV (4% of ωB97M-V's).", "of_which_eV": {"zero-point": 0.02, "spin–orbit": -0.03}}, "anion's_vertical_detachment_energy": {"eV": {"ωB97M-V": 2.55, "PBE0-D3(BJ)": 2.57, "r²SCAN-D4": 2.56, "B2GP-PLYP-D3(BJ)": 2.43, "CCSD(T)": 2.51}, "agreement": "They agree on its sign, and span 0.14 eV (5% of ωB97M-V's).", "of_which_eV": {"spin–orbit": 0.0}}, "the_ion's_relaxation_from_the_neutral's_structure_in_ωB97M-V_eV": -0.13, "the_extra_electron's_orbital_in_the_relaxed_anion_in_ωB97M-V": {"percent_on": {"Ta 5d": 42, "Ta 6s": 41, "O 2p": 5, "beyond the free atoms' filled and partly filled shells": 11}, "rms_radius_Å": 1.7, "without_that_electron_it_is_a": "singlet"}}, "breaking": {"a_threshold_is": "The least energy that an electron has to bring, for two parts at rest in their lowest forms. An ion can appear later than that, since no barrier or rate of breaking is calculated, and attachment happens only at the molecule's resonances, which aren't calculated either. A negative threshold means that the step gives out energy. To break a bond into neutrals or an ion pair, an electron usually has to excite the molecule first, which can take several eV more than the energy given. Only the breaks that are listed were calculated, and another, such as one within a ligand or the loss of H2 or HX, may need less.", "breaks": [{"parts": [{"species": "TaO(OH)", "name": "hydroxooxotantalum", "spins": {"TaO(OH)": "singlet", "TaO(OH)⁺": "doublet", "TaO(OH)⁻": "doublet"}, "in_ωB97M-V_eV": {"adiabatic ionisation energy": 7.65, "adiabatic electron affinity": 1.2}}, {"species": "O", "name": "oxygen atom", "spins": {"O": "triplet", "O⁺": "quartet", "O⁻": "doublet"}, "in_ωB97M-V_eV": {"adiabatic ionisation energy": 13.79, "adiabatic electron affinity": 1.47}}], "thresholds": [{"bond dissociation energy at 0 K": "TaO2(OH) → TaO(OH) + O", "eV": {"ωB97M-V": 6.54, "PBE0-D3(BJ)": 6.55, "r²SCAN-D4": 6.83, "B2GP-PLYP-D3(BJ)": 6.81, "CCSD(T)": 6.59}, "agreement": "They agree on its sign, and span 0.29 eV (4% of ωB97M-V's).", "of_which_eV": {"zero-point": -0.08, "spin–orbit": -0.02}}, {"dissociative ionisation": "e⁻ + TaO2(OH) → TaO(OH)⁺ + O + 2 e⁻", "eV": {"ωB97M-V": 14.19, "PBE0-D3(BJ)": 14.06, "r²SCAN-D4": 14.29, "B2GP-PLYP-D3(BJ)": 14.24, "CCSD(T)": 14.22}, "agreement": "They agree on its sign, and span 0.23 eV (2% of ωB97M-V's).", "of_which_eV": {"zero-point": -0.06, "spin–orbit": 0.04}, "dissociation_energy_of_TaO2(OH)⁺_into_these_in_ωB97M-V_eV": 4.25}, {"dissociative ionisation": "e⁻ + TaO2(OH) → TaO(OH) + O⁺ + 2 e⁻", "eV": {"ωB97M-V": 20.32, "PBE0-D3(BJ)": 20.38, "r²SCAN-D4": 20.52, "B2GP-PLYP-D3(BJ)": 20.45, "CCSD(T)": 20.09}, "agreement": "They agree on its sign, and span 0.43 eV (2% of ωB97M-V's).", "of_which_eV": {"zero-point": -0.08, "spin–orbit": -0.02}, "dissociation_energy_of_TaO2(OH)⁺_into_these_in_ωB97M-V_eV": 10.39}, {"dissociative attachment": "e⁻ + TaO2(OH) → TaO(OH)⁻ + O", "eV": {"ωB97M-V": 5.34, "PBE0-D3(BJ)": 5.42, "r²SCAN-D4": 5.69, "B2GP-PLYP-D3(BJ)": 5.61, "CCSD(T)": 5.39}, "agreement": "They agree on its sign, and span 0.35 eV (7% of ωB97M-V's).", "of_which_eV": {"zero-point": -0.12, "spin–orbit": -0.14}, "dissociation_energy_of_TaO2(OH)⁻_into_these_in_ωB97M-V_eV": 7.69}, {"dissociative attachment": "e⁻ + TaO2(OH) → TaO(OH) + O⁻", "eV": {"ωB97M-V": 5.07, "PBE0-D3(BJ)": 5.19, "r²SCAN-D4": 5.34, "B2GP-PLYP-D3(BJ)": 5.43, "CCSD(T)": 5.2}, "agreement": "They agree on its sign, and span 0.36 eV (7% of ωB97M-V's).", "of_which_eV": {"zero-point": -0.08, "spin–orbit": -0.02}, "dissociation_energy_of_TaO2(OH)⁻_into_these_in_ωB97M-V_eV": 7.41}, {"ion pair": "e⁻ + TaO2(OH) → TaO(OH)⁺ + O⁻ + e⁻", "eV": {"ωB97M-V": 12.72, "PBE0-D3(BJ)": 12.7, "r²SCAN-D4": 12.8, "B2GP-PLYP-D3(BJ)": 12.86, "CCSD(T)": 12.83}, "agreement": "They agree on its sign, and span 0.16 eV (1% of ωB97M-V's).", "of_which_eV": {"zero-point": -0.06, "spin–orbit": 0.04}}]}, {"parts": [{"species": "TaO2", "name": "tantalum dioxide", "spins": {"TaO2": "doublet", "TaO2⁺": "singlet", "TaO2⁻": "singlet"}, "in_ωB97M-V_eV": {"adiabatic ionisation energy": 8.6, "adiabatic electron affinity": 2.3}}, {"species": "OH", "name": "hydroxyl radical", "spins": {"OH": "doublet", "OH⁺": "triplet", "OH⁻": "singlet"}, "in_ωB97M-V_eV": {"adiabatic ionisation energy": 12.98, "adiabatic electron affinity": 1.7}}], "thresholds": [{"bond dissociation energy at 0 K": "TaO2(OH) → TaO2 + OH", "eV": {"ωB97M-V": 5.02, "PBE0-D3(BJ)": 4.8, "r²SCAN-D4": 4.86, "B2GP-PLYP-D3(BJ)": 4.9, "CCSD(T)": 4.92}, "agreement": "They agree on its sign, and span 0.22 eV (4% of ωB97M-V's).", "of_which_eV": {"zero-point": -0.13, "spin–orbit": 0.04}}, {"dissociative ionisation": "e⁻ + TaO2(OH) → TaO2⁺ + OH + 2 e⁻", "eV": {"ωB97M-V": 13.62, "PBE0-D3(BJ)": 13.52, "r²SCAN-D4": 13.59, "B2GP-PLYP-D3(BJ)": 13.46, "CCSD(T)": 13.47}, "agreement": "They agree on its sign, and span 0.16 eV (1% of ωB97M-V's).", "of_which_eV": {"zero-point": -0.12, "spin–orbit": 0.03}, "dissociation_energy_of_TaO2(OH)⁺_into_these_in_ωB97M-V_eV": 3.68}, {"dissociative ionisation": "e⁻ + TaO2(OH) → TaO2 + OH⁺ + 2 e⁻", "eV": {"ωB97M-V": 18.0, "PBE0-D3(BJ)": 17.76, "r²SCAN-D4": 17.85, "B2GP-PLYP-D3(BJ)": 17.83, "CCSD(T)": 17.84}, "agreement": "They agree on its sign, and span 0.24 eV (1% of ωB97M-V's).", "of_which_eV": {"zero-point": -0.17, "spin–orbit": 0.04}, "dissociation_energy_of_TaO2(OH)⁺_into_these_in_ωB97M-V_eV": 8.06}, {"dissociative attachment": "e⁻ + TaO2(OH) → TaO2⁻ + OH", "eV": {"ωB97M-V": 2.72, "PBE0-D3(BJ)": 2.74, "r²SCAN-D4": 2.94, "B2GP-PLYP-D3(BJ)": 2.75, "CCSD(T)": 2.5}, "agreement": "They agree on its sign, and span 0.44 eV (16% of ωB97M-V's).", "of_which_eV": {"zero-point": -0.14, "spin–orbit": 0.05}, "dissociation_energy_of_TaO2(OH)⁻_into_these_in_ωB97M-V_eV": 5.06}, {"dissociative attachment": "e⁻ + TaO2(OH) → TaO2 + OH⁻", "eV": {"ωB97M-V": 3.32, "PBE0-D3(BJ)": 3.22, "r²SCAN-D4": 3.24, "B2GP-PLYP-D3(BJ)": 3.17, "CCSD(T)": 3.14}, "agreement": "They agree on its sign, and span 0.18 eV (5% of ωB97M-V's).", "of_which_eV": {"zero-point": -0.13, "spin–orbit": 0.04}, "dissociation_energy_of_TaO2(OH)⁻_into_these_in_ωB97M-V_eV": 5.66}, {"ion pair": "e⁻ + TaO2(OH) → TaO2⁺ + OH⁻ + e⁻", "eV": {"ωB97M-V": 11.91, "PBE0-D3(BJ)": 11.94, "r²SCAN-D4": 11.98, "B2GP-PLYP-D3(BJ)": 11.73, "CCSD(T)": 11.69}, "agreement": "They agree on its sign, and span 0.29 eV (2% of ωB97M-V's).", "of_which_eV": {"zero-point": -0.12, "spin–orbit": 0.03}}]}], "notes": ["In ωB97M-V the lowest dissociative ionisation here is e⁻ + TaO2(OH) → TaO2⁺ + OH + 2 e⁻, at 13.62 eV. It's the lowest in the other methods too.", "In ωB97M-V the lowest dissociative attachment here is e⁻ + TaO2(OH) → TaO2⁻ + OH, at 2.72 eV. It's the lowest in the other methods too."]}, "structures": [{"species": "TaO2(OH)", "spin": "singlet", "starts_relaxed": {"by the learned potential": 24, "by DFT": 5}, "in_ωB97X-D3(BJ)": {"parts": [{"part": "Ta", "count": 1, "Hirshfeld_charge_e": 1.03}, {"part": "O", "count": 2, "distances_Å": {"Ta–O": 1.735}, "Hirshfeld_charge_e": -0.44}, {"part": "OH", "count": 1, "distances_Å": {"Ta–O": 1.923}, "Hirshfeld_charge_e": -0.16}], "angles_degrees": {"O–Ta–O": [109, 111, 112]}, "zero_point_energy_eV": 0.51, "harmonic_wavenumbers_cm⁻¹": "170 230 291 359 551 703 950 1018 3950", "atoms_Å": "Ta 0.000 0.000 0.000; O 0.935 0.188 -1.449; O 0.777 0.868 1.284; O -0.251 -1.857 0.430; H -0.021 -2.369 1.207"}}, {"species": "TaO2(OH)⁺", "spin": "doublet", "⟨S²⟩_in_ωB97M-V": 0.77, "starts_relaxed": {"by the learned potential": 22, "by DFT": 7}, "in_ωB97X-D3(BJ)": {"parts": [{"part": "Ta", "count": 1, "Hirshfeld_charge_e": 1.33, "Hirshfeld_spin": -0.06}, {"part": "O", "count": 1, "distances_Å": {"Ta–O": 1.689}, "Hirshfeld_charge_e": -0.24, "Hirshfeld_spin": 0.19}, {"part": "O", "count": 1, "distances_Å": {"Ta–O": 1.864}, "Hirshfeld_charge_e": -0.09, "Hirshfeld_spin": 0.87}, {"part": "OH", "count": 1, "distances_Å": {"Ta–O": 1.836}, "Hirshfeld_charge_e": 0.0, "Hirshfeld_spin": 0.0}], "angles_degrees": {"O–Ta–O": [98, 108, 109]}, "zero_point_energy_eV": 0.496, "harmonic_wavenumbers_cm⁻¹": "187 214 242 430 567 644 826 1043 3852", "atoms_Å": "Ta 0.000 0.000 0.000; O 1.095 -0.530 -1.172; O 1.210 0.852 1.133; O -0.684 -1.454 0.888; H -0.601 -2.400 1.061"}}, {"species": "TaO2(OH)⁻", "spin": "doublet", "⟨S²⟩_in_ωB97M-V": 0.75, "starts_relaxed": {"by the learned potential": 22, "by DFT": 7}, "in_ωB97X-D3(BJ)": {"parts": [{"part": "Ta", "count": 1, "Hirshfeld_charge_e": 0.38, "Hirshfeld_spin": 0.98}, {"part": "O", "count": 2, "distances_Å": {"Ta–O": 1.773}, "Hirshfeld_charge_e": -0.56, "Hirshfeld_spin": 0.0}, {"part": "OH", "count": 1, "distances_Å": {"Ta–O": 1.986}, "Hirshfeld_charge_e": -0.27, "Hirshfeld_spin": 0.02}], "angles_degrees": {"O–Ta–O": [114, 115]}, "zero_point_energy_eV": 0.49, "harmonic_wavenumbers_cm⁻¹": "141 201 282 354 568 605 874 941 3934", "atoms_Å": "Ta 0.000 0.000 0.000; O 0.641 0.233 -1.636; O 0.708 1.094 1.201; O -0.128 -1.892 0.591; H 0.032 -2.114 1.509"}}], "notes_on_the_results": {"doubts": ["In ωB97M-V, TaO(OH) is a mixture of spins (⟨S²⟩ is 0.28, against 0.00 for a pure singlet), and no energy is corrected for that."]}, "run_times": ["search over shapes, conformers and spins, with the learned potential OrbMol-v2, 3 runs (3 to 5 atoms): 12 to 29 s each on 4 vCPUs (AMD EPYC, Intel Xeon).", "ωB97X-D3(BJ) relaxations of a neutral species, with its vibrations, and its single points in four functionals and with spin–orbit coupling, and its ions at that structure, its Hartree–Fock orbitals and its dipole in small fields, in PySCF, 5 runs (1 to 5 atoms): 21 to 701 s each on 4 vCPUs (AMD EPYC).", "CCSD(T) in a quadruple-zeta basis, in PySCF, 12 runs (3 to 5 atoms): 43 to 796 s each on 8 vCPUs (AMD EPYC, Intel Xeon).", "search over the ions' shapes, conformers and spins, with the learned potential OrbMol-v2, 3 runs (3 to 5 atoms): 14 to 22 s each on 4 vCPUs (AMD EPYC, Intel Xeon).", "ωB97X-D3(BJ) relaxations of a cation, with its vibrations, and its single points in four functionals and with spin–orbit coupling, in PySCF, 5 runs (1 to 5 atoms): 7 to 541 s each on 4 vCPUs (AMD EPYC).", "ωB97X-D3(BJ) relaxations of an anion, with its vibrations, and its single points in four functionals and with spin–orbit coupling, in PySCF, 5 runs (1 to 5 atoms): 10 to 703 s each on 4 vCPUs (AMD EPYC).", "CCSD(T) in a quadruple-zeta basis, in PySCF, 6 runs (1 to 2 atoms): 5 to 10 s each on 4 vCPUs (AMD EPYC)."]}